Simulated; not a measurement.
{"material": "amorphous Mg₀.₉P₀.₁O₁.₁₅ on GaN", "family": "amorphous insulators on GaN and silicon carbide", "design": {"channel": "GaN", "host": "Mg", "guest": "P", "share": 0.1, "nitrogen": 0}, "what": "one periodic stack of amorphous Mg₀.₉P₀.₁O₁.₁₅ and GaN(0001), with two interfaces", "formula": "Ga120Mg56H18N120O80P6", "method": "Quenched from the melt with the learned potential PET-MAD, and partly relaxed in r²SCAN with the channel's inner planes held. The barriers use this stack's line-up, HSE06 edges for the channel, and dielectric-dependent PBE0 edges for the vibrating glass. The channel is two mirrored halves, whose backs are capped with hydrogen and face each other across a gap.", "check_against_measurements": {"summary": "Barriers for holes were compared with 18 photoemission values from three groups, mostly of simple oxides on GaN. A change of insulator within one group's values was 0.63 eV off, against 1.03 eV for predicting no change, but among the metal oxides alone it was hardly better than predicting no change. Barriers for electrons failed the same check (1.6 eV off, no better than no change), and oxynitrides, the interface's own dipole and the other properties are unchecked.", "properties": {"barrier for holes": {"bar": "missed, with an error in a change of 0.63 eV, where 0.5 was allowed and predicting no change gives 1.03", "least_change_taken_as_resolved": "0.65 eV"}}, "failed": {"barrier for electrons": "an error in a change of 1.63 eV, against a bar of 0.50 and 1.60 for predicting no change"}}, "known_limit": "Against 12 measured cases on GaN and SiC, ten of this method's conduction edges were within about 0.8 eV, as often high as low. MgO's was about 3 eV too low, and that of an oxide of Al and Ti 1.5 eV too high. So a change in the barrier for electrons between insulators was no better than predicting none.", "caveats": ["By our own rule, a cell is partly crystallised if its cations' strongest Bragg peak is over half a perfect crystal's. Glassy ones have 0.15 to 0.4 of it, and some lie between.", "The hybrid's gaps of these glasses can miss those of real films by about 2 eV either way. Silica's is 9.9 eV against a measured 8.9 (Afanas'ev and Stesmans, 2000), and MgO's barriers on GaN are 2.3 eV for holes and 0.1 for electrons, against a measured 1.2 and 2.8 (Supardan and colleagues, 2019)."], "why_null": "On GaN, this method put the conduction edge about 3 eV too low for MgO, and 1.5 eV too high for an oxide of Al and Ti, so it gives no barrier for electrons for insulators like those.", "against_photoemission": "This very pair wasn't compared. In the check's MgO on GaN, the insulator's conduction edge over the channel's valence edge is 2.91 eV below one group's measured value, and the barrier for holes is 1.12 eV above one group's measured value. This design may miss by another amount.", "quench_ps": 13.8, "partly_crystallised": false, "strongest_bragg_peak_of_the_cations": 0.306, "barriers_ev": {"electrons": null, "holes": 1.934}, "r2scan_gap_at_one_k_point_ev": 2.277, "largest_force_left_ev_angstrom": 0.035, "structure_from_learned_potential": {"lattice_angstrom": [[9.567, 5.524, 0.0], [-9.567, 5.524, 0.0], [0.0, 0.0, 48.077]], "sites_fractional": [["Ga", 0.0028, 0.5043, 0.5835], ["Ga", 0.1686, 0.837, 0.5838], ["Ga", 0.0032, 0.0005, 0.5841], ["Ga", 0.1719, 0.3375, 0.5819], ["Ga", 0.3324, 0.6704, 0.5832], ["Ga", 0.3411, 0.169, 0.5847], ["Ga", 0.5028, 0.5048, 0.5821], ["Ga", 0.6701, 0.8363, 0.5847], ["Ga", 0.5051, 0.9999, 0.583], ["Ga", 0.6754, 0.3378, 0.582], ["Ga", 0.8337, 0.6667, 0.5832], ["Ga", 0.8428, 0.1683, 0.5831], ["N", 0.1679, 0.6713, 0.5698], ["N", 0.3384, 0.0029, 0.5709], ["N", 0.1729, 0.1676, 0.571], ["N", 0.336, 0.5055, 0.5694], ["N", 0.5027, 0.8337, 0.5702], ["N", 0.504, 0.3349, 0.5705], ["N", 0.6693, 0.671, 0.5698], ["N", 0.8377, 0.0003, 0.5703], ["N", 0.6726, 0.1671, 0.5704], ["N", 0.838, 0.5035, 0.5691], ["N", 0.0023, 0.8352, 0.5702], ["N", 0.0043, 0.3372, 0.5698], ["Ga", 0.1667, 0.6672, 0.5295], ["Ga", 0.3338, 0.0003, 0.5298], ["Ga", 0.1674, 0.1662, 0.5299], ["Ga", 0.3337, 0.5011, 0.5292], ["Ga", 0.5006, 0.833, 0.5297], ["Ga", 0.5001, 0.3331, 0.5296], ["Ga", 0.6673, 0.6678, 0.5295], ["Ga", 0.8337, 0.9996, 0.5297], ["Ga", 0.6675, 0.1665, 0.5296], ["Ga", 0.8343, 0.5009, 0.5291], ["Ga", 0.0002, 0.8335, 0.5298], ["Ga", 0.0002, 0.334, 0.5294], ["N", 0.0, 0.5, 0.5163], ["N", 0.1667, 0.8333, 0.5163], ["N", 0.0, 0.0, 0.5163], ["N", 0.1667, 0.3333, 0.5163], ["N", 0.3333, 0.6667, 0.5163], ["N", 0.3333, 0.1667, 0.5163], ["N", 0.5, 0.5, 0.5163], ["N", 0.6667, 0.8333, 0.5163], ["N", 0.5, 0.0, 0.5163], ["N", 0.6667, 0.3333, 0.5163], ["N", 0.8333, 0.6667, 0.5163], ["N", 0.8333, 0.1667, 0.5163], ["Ga", 0.0, 0.5, 0.4756], ["Ga", 0.1667, 0.8333, 0.4756], ["Ga", 0.0, 0.0, 0.4756], ["Ga", 0.1667, 0.3333, 0.4756], ["Ga", 0.3333, 0.6667, 0.4756], ["Ga", 0.3333, 0.1667, 0.4756], ["Ga", 0.5, 0.5, 0.4756], ["Ga", 0.6667, 0.8333, 0.4756], ["Ga", 0.5, 0.0, 0.4756], ["Ga", 0.6667, 0.3333, 0.4756], ["Ga", 0.8333, 0.6667, 0.4756], ["Ga", 0.8333, 0.1667, 0.4756], ["N", 0.1667, 0.6667, 0.4622], ["N", 0.3333, 1.0, 0.4622], ["N", 0.1667, 0.1667, 0.4622], ["N", 0.3333, 0.5, 0.4622], ["N", 0.5, 0.8333, 0.4622], ["N", 0.5, 0.3333, 0.4622], ["N", 0.6667, 0.6667, 0.4622], ["N", 0.8333, 1.0, 0.4622], ["N", 0.6667, 0.1667, 0.4622], ["N", 0.8333, 0.5, 0.4622], ["N", 0.0, 0.8333, 0.4622], ["N", 1.0, 0.3333, 0.4622], ["Ga", 0.1667, 0.6667, 0.4215], ["Ga", 0.3333, 1.0, 0.4215], ["Ga", 0.1667, 0.1667, 0.4215], ["Ga", 0.3333, 0.5, 0.4215], ["Ga", 0.5, 0.8333, 0.4215], ["Ga", 0.5, 0.3333, 0.4215], ["Ga", 0.6667, 0.6667, 0.4215], ["Ga", 0.8333, 1.0, 0.4215], ["Ga", 0.6667, 0.1667, 0.4215], ["Ga", 0.8333, 0.5, 0.4215], ["Ga", 0.0, 0.8333, 0.4215], ["Ga", 1.0, 0.3333, 0.4215], ["N", 0.0, 0.5, 0.4082], ["N", 0.1667, 0.8333, 0.4082], ["N", 0.0, 0.0, 0.4082], ["N", 0.1667, 0.3333, 0.4082], ["N", 0.3333, 0.6667, 0.4082], ["N", 0.3333, 0.1667, 0.4082], ["N", 0.5, 0.5, 0.4082], ["N", 0.6667, 0.8333, 0.4082], ["N", 0.5, 0.0, 0.4082], ["N", 0.6667, 0.3333, 0.4082], ["N", 0.8333, 0.6667, 0.4082], ["N", 0.8333, 0.1667, 0.4082], ["Ga", 0.0, 0.5, 0.3675], ["Ga", 0.1667, 0.8333, 0.3675], ["Ga", 0.0, 0.0, 0.3675], ["Ga", 0.1667, 0.3333, 0.3675], ["Ga", 0.3333, 0.6667, 0.3675], ["Ga", 0.3333, 0.1667, 0.3675], ["Ga", 0.5, 0.5, 0.3675], ["Ga", 0.6667, 0.8333, 0.3675], ["Ga", 0.5, 0.0, 0.3675], ["Ga", 0.6667, 0.3333, 0.3675], ["Ga", 0.8333, 0.6667, 0.3675], ["Ga", 0.8333, 0.1667, 0.3675], ["N", 0.1667, 0.6667, 0.3542], ["N", 0.3333, 1.0, 0.3542], ["N", 0.1667, 0.1667, 0.3542], ["N", 0.3333, 0.5, 0.3542], ["N", 0.5, 0.8333, 0.3542], ["N", 0.5, 0.3333, 0.3542], ["N", 0.6667, 0.6667, 0.3542], ["N", 0.8333, 1.0, 0.3542], ["N", 0.6667, 0.1667, 0.3542], ["N", 0.8333, 0.5, 0.3542], ["N", 0.0, 0.8333, 0.3542], ["N", 1.0, 0.3333, 0.3542], ["H", 0.3333, 1.0, 0.333], ["H", 0.1667, 0.1667, 0.333], ["H", 0.3333, 0.5, 0.333], ["H", 0.5, 0.8333, 0.333], ["H", 0.6667, 0.6667, 0.333], ["H", 0.6667, 0.1667, 0.333], ["H", 0.8333, 0.5, 0.333], ["H", 0.0, 0.8333, 0.333], ["H", 1.0, 0.3333, 0.333], ["Ga", 0.9986, 0.4953, 0.0009], ["Ga", 0.167, 0.8274, 0.9974], ["Ga", 0.0024, 0.998, 0.9997], ["Ga", 0.166, 0.3299, 0.0016], ["Ga", 0.3351, 0.6622, 0.999], ["Ga", 0.3308, 0.1648, 0.9992], ["Ga", 0.498, 0.4973, 0.9999], ["Ga", 0.6718, 0.8328, 0.9974], ["Ga", 0.5023, 0.9982, 0.0072], ["Ga", 0.6619, 0.3317, 0.999], ["Ga", 0.8373, 0.6656, 0.0001], ["Ga", 0.8346, 0.1684, 0.0003], ["N", 0.1681, 0.6654, 0.0127], ["N", 0.332, 0.9955, 0.0122], ["N", 0.1664, 0.1622, 0.0141], ["N", 0.334, 0.4982, 0.0142], ["N", 0.5039, 0.8311, 0.0126], ["N", 0.4958, 0.3298, 0.0135], ["N", 0.6681, 0.6653, 0.0126], ["N", 0.8345, 0.9987, 0.013], ["N", 0.666, 0.1676, 0.0138], ["N", 0.8314, 0.4964, 0.0135], ["N", 0.005, 0.8319, 0.0128], ["N", 0.0002, 0.332, 0.0147], ["Ga", 0.1669, 0.6668, 0.0534], ["Ga", 0.3309, 0.9994, 0.0542], ["Ga", 0.1664, 0.166, 0.0541], ["Ga", 0.3336, 0.4996, 0.0541], ["Ga", 0.5008, 0.8307, 0.0543], ["Ga", 0.4995, 0.3331, 0.0537], ["Ga", 0.6669, 0.6665, 0.0533], ["Ga", 0.8335, 0.9995, 0.0534], ["Ga", 0.6688, 0.1691, 0.0548], ["Ga", 0.8331, 0.4997, 0.0538], ["Ga", 0.0008, 0.8332, 0.0536], ["Ga", 0.0004, 0.3335, 0.0545], ["N", 0.0, 0.5, 0.0673], ["N", 0.1667, 0.8333, 0.0673], ["N", 0.0, 0.0, 0.0673], ["N", 0.1667, 0.3333, 0.0673], ["N", 0.3333, 0.6667, 0.0673], ["N", 0.3333, 0.1667, 0.0673], ["N", 0.5, 0.5, 0.0673], ["N", 0.6667, 0.8333, 0.0673], ["N", 0.5, 0.0, 0.0673], ["N", 0.6667, 0.3333, 0.0673], ["N", 0.8333, 0.6667, 0.0673], ["N", 0.8333, 0.1667, 0.0673], ["Ga", 0.0, 0.5, 0.108], ["Ga", 0.1667, 0.8333, 0.108], ["Ga", 0.0, 0.0, 0.108], ["Ga", 0.1667, 0.3333, 0.108], ["Ga", 0.3333, 0.6667, 0.108], ["Ga", 0.3333, 0.1667, 0.108], ["Ga", 0.5, 0.5, 0.108], ["Ga", 0.6667, 0.8333, 0.108], ["Ga", 0.5, 0.0, 0.108], ["Ga", 0.6667, 0.3333, 0.108], ["Ga", 0.8333, 0.6667, 0.108], ["Ga", 0.8333, 0.1667, 0.108], ["N", 0.1667, 0.6667, 0.1214], ["N", 0.3333, 1.0, 0.1214], ["N", 0.1667, 0.1667, 0.1214], ["N", 0.3333, 0.5, 0.1214], ["N", 0.5, 0.8333, 0.1214], ["N", 0.5, 0.3333, 0.1214], ["N", 0.6667, 0.6667, 0.1214], ["N", 0.8333, 1.0, 0.1214], ["N", 0.6667, 0.1667, 0.1214], ["N", 0.8333, 0.5, 0.1214], ["N", 0.0, 0.8333, 0.1214], ["N", 1.0, 0.3333, 0.1214], ["Ga", 0.1667, 0.6667, 0.1621], ["Ga", 0.3333, 1.0, 0.1621], ["Ga", 0.1667, 0.1667, 0.1621], ["Ga", 0.3333, 0.5, 0.1621], ["Ga", 0.5, 0.8333, 0.1621], ["Ga", 0.5, 0.3333, 0.1621], ["Ga", 0.6667, 0.6667, 0.1621], ["Ga", 0.8333, 1.0, 0.1621], ["Ga", 0.6667, 0.1667, 0.1621], ["Ga", 0.8333, 0.5, 0.1621], ["Ga", 0.0, 0.8333, 0.1621], ["Ga", 1.0, 0.3333, 0.1621], ["N", 0.0, 0.5, 0.1754], ["N", 0.1667, 0.8333, 0.1754], ["N", 0.0, 0.0, 0.1754], ["N", 0.1667, 0.3333, 0.1754], ["N", 0.3333, 0.6667, 0.1754], ["N", 0.3333, 0.1667, 0.1754], ["N", 0.5, 0.5, 0.1754], ["N", 0.6667, 0.8333, 0.1754], ["N", 0.5, 0.0, 0.1754], ["N", 0.6667, 0.3333, 0.1754], ["N", 0.8333, 0.6667, 0.1754], ["N", 0.8333, 0.1667, 0.1754], ["Ga", 0.0, 0.5, 0.2161], ["Ga", 0.1667, 0.8333, 0.2161], ["Ga", 0.0, 0.0, 0.2161], ["Ga", 0.1667, 0.3333, 0.2161], ["Ga", 0.3333, 0.6667, 0.2161], ["Ga", 0.3333, 0.1667, 0.2161], ["Ga", 0.5, 0.5, 0.2161], ["Ga", 0.6667, 0.8333, 0.2161], ["Ga", 0.5, 0.0, 0.2161], ["Ga", 0.6667, 0.3333, 0.2161], ["Ga", 0.8333, 0.6667, 0.2161], ["Ga", 0.8333, 0.1667, 0.2161], ["N", 0.1667, 0.6667, 0.2294], ["N", 0.3333, 1.0, 0.2294], ["N", 0.1667, 0.1667, 0.2294], ["N", 0.3333, 0.5, 0.2294], ["N", 0.5, 0.8333, 0.2294], ["N", 0.5, 0.3333, 0.2294], ["N", 0.6667, 0.6667, 0.2294], ["N", 0.8333, 1.0, 0.2294], ["N", 0.6667, 0.1667, 0.2294], ["N", 0.8333, 0.5, 0.2294], ["N", 0.0, 0.8333, 0.2294], ["N", 1.0, 0.3333, 0.2294], ["H", 0.3333, 1.0, 0.2506], ["H", 0.1667, 0.1667, 0.2506], ["H", 0.3333, 0.5, 0.2506], ["H", 0.5, 0.8333, 0.2506], ["H", 0.6667, 0.6667, 0.2506], ["H", 0.6667, 0.1667, 0.2506], ["H", 0.8333, 0.5, 0.2506], ["H", 0.0, 0.8333, 0.2506], ["H", 1.0, 0.3333, 0.2506], ["O", 0.4907, 0.1518, 0.8637], ["O", 0.0377, 0.9457, 0.8398], ["Mg", 0.1183, 0.5381, 0.7273], ["O", 0.0072, 0.6863, 0.6654], ["O", 0.3271, 0.6628, 0.7286], ["O", 0.4985, 0.655, 0.6652], ["Mg", 0.5465, 0.0028, 0.6943], ["Mg", 0.9685, 0.7409, 0.7009], ["Mg", 0.0388, 0.6697, 0.8282], ["O", 0.4956, 0.5007, 0.9613], ["O", 0.2691, 0.5656, 0.8654], ["O", 0.4673, 0.9722, 0.7704], ["O", 0.3774, 0.8704, 0.6725], ["Mg", 0.3348, 0.7686, 0.8629], ["Mg", 0.3099, 0.2723, 0.7375], ["O", 0.1571, 0.4892, 0.9186], ["Mg", 0.6747, 0.6746, 0.6432], ["Mg", 0.3165, 0.4805, 0.9437], ["O", 0.6956, 0.8342, 0.9594], ["Mg", 0.3981, 0.5838, 0.7603], ["O", 0.6247, 0.9032, 0.7122], ["O", 0.0952, 0.7086, 0.7249], ["Mg", 0.8384, 0.512, 0.646], ["O", 0.8498, 0.1187, 0.6784], ["O", 0.1721, 0.8215, 0.9571], ["Mg", 0.4843, 0.7098, 0.7034], ["O", 0.8049, 0.5621, 0.7562], ["O", 0.3053, 0.2573, 0.8066], ["Mg", 0.0187, 0.3502, 0.6383], ["O", 0.8042, 0.8896, 0.8178], ["Mg", 0.5385, 0.5139, 0.6889], ["O", 0.9867, 0.4161, 0.7561], ["O", 0.4977, 0.5022, 0.6201], ["P", 0.5185, 0.0862, 0.89], ["Mg", 0.8646, 0.178, 0.8924], ["O", 0.4271, 0.7781, 0.8246], ["Mg", 0.1516, 0.6781, 0.6413], ["O", 0.6705, 0.8443, 0.6233], ["Mg", 0.3351, 0.8124, 0.7938], ["O", 0.7752, 0.5544, 0.8671], ["Mg", 0.1518, 0.1655, 0.9399], ["O", 0.6551, 0.1691, 0.6735], ["Mg", 0.3038, 0.0008, 0.9374], ["O", 0.1723, 0.8492, 0.6225], ["Mg", 0.8479, 0.0193, 0.9481], ["O", 0.1713, 0.0008, 0.9093], ["Mg", 0.2864, 0.8125, 0.7121], ["O", 0.2057, 0.4633, 0.6673], ["O", 0.9737, 0.1521, 0.9196], ["Mg", 0.8397, 0.0806, 0.8022], ["Mg", 0.9809, 0.8201, 0.6409], ["O", 0.4297, 0.0201, 0.7223], ["O", 0.8949, 0.3642, 0.6681], ["O", 0.3194, 0.3271, 0.9181], ["O", 0.0121, 0.0047, 0.623], ["O", 0.6531, 0.4861, 0.664], ["Mg", 0.9978, 0.7279, 0.76], ["O", 0.5829, 0.7393, 0.7724], ["Mg", 0.3407, 0.5677, 0.829], ["Mg", 0.9479, 0.3048, 0.835], ["Mg", 0.9612, 0.2368, 0.7408], ["O", 0.6845, 0.337, 0.6203], ["Mg", 0.4724, 0.3068, 0.7844], ["O", 0.6876, 0.5369, 0.9164], ["O", 0.9793, 0.4801, 0.8233], ["O", 0.8494, 0.6686, 0.9613], ["Mg", 0.0086, 0.3265, 0.9447], ["O", 0.1629, 0.3212, 0.964], ["Mg", 0.594, 0.7582, 0.8132], ["Mg", 0.5335, 0.3588, 0.6351], ["Mg", 0.7753, 0.8451, 0.7042], ["O", 0.9923, 0.4887, 0.9625], ["Mg", 0.6362, 0.2245, 0.8345], ["Mg", 0.3485, 0.9873, 0.6395], ["Mg", 0.0048, 0.8355, 0.9413], ["P", 0.1923, 0.351, 0.6881], ["O", 0.8088, 0.2547, 0.7163], ["O", 0.3523, 0.1709, 0.6258], ["Mg", 0.8468, 0.9962, 0.6442], ["O", 0.3241, 0.1548, 0.961], ["O", 0.1231, 0.2023, 0.7517], ["Mg", 0.1833, 0.3065, 0.7871], ["P", 0.93, 0.8644, 0.8163], ["Mg", 0.9833, 0.0034, 0.7546], ["Mg", 0.0803, 0.8659, 0.879], ["Mg", 0.1771, 0.1755, 0.6356], ["Mg", 0.2063, 0.3822, 0.8872], ["Mg", 0.0797, 0.5287, 0.8819], ["O", 0.3549, 0.1291, 0.7584], ["O", 0.6047, 0.2235, 0.7554], ["O", 0.4569, 0.4352, 0.7575], ["O", 0.0995, 0.3569, 0.7111], ["Mg", 0.1508, 0.1562, 0.8329], ["O", 0.9056, 0.526, 0.9073], ["Mg", 0.3197, 0.1863, 0.893], ["O", 0.0066, 0.9929, 0.9611], ["O", 0.0069, 0.5082, 0.6217], ["O", 0.5137, 0.9996, 0.6221], ["O", 0.673, 0.1338, 0.8925], ["Mg", 0.6389, 0.9162, 0.7527], ["O", 0.8272, 0.6626, 0.6208], ["O", 0.3214, 0.6745, 0.6219], ["Mg", 0.4839, 0.3297, 0.943], ["O", 0.006, 0.3279, 0.8727], ["P", 0.8161, 0.5908, 0.8971], ["Mg", 0.0793, 0.5179, 0.7893], ["O", 0.2565, 0.5125, 0.7903], ["O", 0.8409, 0.8352, 0.667], ["O", 0.854, 0.1694, 0.6219], ["O", 0.6505, 0.3426, 0.9616], ["P", 0.8091, 0.2294, 0.6849], ["O", 0.8798, 0.7084, 0.8202], ["O", 0.137, 0.2105, 0.6735], ["O", 0.4262, 0.9266, 0.8898], ["O", 0.8356, 0.1746, 0.9631], ["Mg", 0.6544, 0.6047, 0.7524], ["O", 0.5275, 0.5696, 0.8293], ["Mg", 0.168, 0.6346, 0.9453], ["Mg", 0.4908, 0.8152, 0.6417], ["O", 0.3336, 0.6524, 0.9617], ["O", 0.0304, 0.2102, 0.8134], ["Mg", 0.7969, 0.3851, 0.7491], ["O", 0.2711, 0.2682, 0.8627], ["O", 0.9091, 0.7528, 0.9019], ["O", 0.7561, 0.1569, 0.8257], ["O", 0.1365, 0.7355, 0.8639], ["O", 0.8324, 0.054, 0.7615], ["P", 0.4655, 0.087, 0.7518], ["Mg", 0.3471, 0.5228, 0.6373], ["Mg", 0.8256, 0.4843, 0.9472], ["O", 0.3369, 0.384, 0.7012], ["O", 0.6207, 0.6549, 0.7162], ["O", 0.931, 0.8531, 0.728], ["Mg", 0.6846, 0.1719, 0.6326], ["O", 0.1797, 0.3409, 0.6201], ["O", 0.5907, 0.356, 0.8182], ["Mg", 0.6983, 0.5493, 0.8309], ["Mg", 0.4286, 0.3604, 0.8371], ["Mg", 0.6721, 0.6549, 0.9475], ["O", 0.9984, 0.9046, 0.7874], ["O", 0.1345, 0.722, 0.7899], ["O", 0.4652, 0.1442, 0.9142]]}, "structure_after_r2scan": {"lattice_angstrom": [[9.567, 5.524, 0.0], [-9.567, 5.524, 0.0], [0.0, 0.0, 48.077]], "sites_fractional": [["Ga", 0.0014, 0.5043, 0.5836], ["Ga", 0.1664, 0.8361, 0.5837], ["Ga", 0.0011, 0.9997, 0.5843], ["Ga", 0.1704, 0.3377, 0.582], ["Ga", 0.3308, 0.6703, 0.5831], ["Ga", 0.3391, 0.1688, 0.5848], ["Ga", 0.5008, 0.5043, 0.5824], ["Ga", 0.6688, 0.836, 0.5851], ["Ga", 0.503, 0.999, 0.5829], ["Ga", 0.6735, 0.3379, 0.5822], ["Ga", 0.8313, 0.666, 0.5833], ["Ga", 0.8413, 0.1677, 0.5832], ["N", 0.1664, 0.6709, 0.5698], ["N", 0.3366, 0.0028, 0.5709], ["N", 0.171, 0.1672, 0.5712], ["N", 0.3347, 0.5053, 0.5695], ["N", 0.502, 0.8335, 0.5703], ["N", 0.5022, 0.3348, 0.5706], ["N", 0.6673, 0.6705, 0.57], ["N", 0.8361, 0.9997, 0.5704], ["N", 0.6712, 0.1672, 0.5706], ["N", 0.8364, 0.5033, 0.5693], ["N", 0.0002, 0.8346, 0.5704], ["N", 0.0027, 0.3371, 0.5699], ["Ga", 0.1665, 0.6672, 0.5295], ["Ga", 0.3336, 0.0004, 0.5299], ["Ga", 0.1672, 0.1662, 0.53], ["Ga", 0.3336, 0.5012, 0.5293], ["Ga", 0.5006, 0.833, 0.5297], ["Ga", 0.4999, 0.3332, 0.5297], ["Ga", 0.6671, 0.6678, 0.5297], ["Ga", 0.8335, 0.9994, 0.5298], ["Ga", 0.6675, 0.1666, 0.5297], ["Ga", 0.8342, 0.5009, 0.5293], ["Ga", 0.9999, 0.8334, 0.5299], ["Ga", 0.0001, 0.3341, 0.5295], ["N", 0.0, 0.5, 0.5163], ["N", 0.1667, 0.8333, 0.5163], ["N", 0.0, 0.0, 0.5163], ["N", 0.1667, 0.3333, 0.5163], ["N", 0.3333, 0.6667, 0.5163], ["N", 0.3333, 0.1667, 0.5163], ["N", 0.5, 0.5, 0.5163], ["N", 0.6667, 0.8333, 0.5163], ["N", 0.5, 0.0, 0.5163], ["N", 0.6667, 0.3333, 0.5163], ["N", 0.8333, 0.6667, 0.5163], ["N", 0.8333, 0.1667, 0.5163], ["Ga", 0.0, 0.5, 0.4756], ["Ga", 0.1667, 0.8333, 0.4756], ["Ga", 0.0, 0.0, 0.4756], ["Ga", 0.1667, 0.3333, 0.4756], ["Ga", 0.3333, 0.6667, 0.4756], ["Ga", 0.3333, 0.1667, 0.4756], ["Ga", 0.5, 0.5, 0.4756], ["Ga", 0.6667, 0.8333, 0.4756], ["Ga", 0.5, 0.0, 0.4756], ["Ga", 0.6667, 0.3333, 0.4756], ["Ga", 0.8333, 0.6667, 0.4756], ["Ga", 0.8333, 0.1667, 0.4756], ["N", 0.1667, 0.6667, 0.4622], ["N", 0.3333, 1.0, 0.4622], ["N", 0.1667, 0.1667, 0.4622], ["N", 0.3333, 0.5, 0.4622], ["N", 0.5, 0.8333, 0.4622], ["N", 0.5, 0.3333, 0.4622], ["N", 0.6667, 0.6667, 0.4622], ["N", 0.8333, 1.0, 0.4622], ["N", 0.6667, 0.1667, 0.4622], ["N", 0.8333, 0.5, 0.4622], ["N", 0.0, 0.8333, 0.4622], ["N", 1.0, 0.3333, 0.4622], ["Ga", 0.1667, 0.6667, 0.4215], ["Ga", 0.3333, 1.0, 0.4215], ["Ga", 0.1667, 0.1667, 0.4215], ["Ga", 0.3333, 0.5, 0.4215], ["Ga", 0.5, 0.8333, 0.4215], ["Ga", 0.5, 0.3333, 0.4215], ["Ga", 0.6667, 0.6667, 0.4215], ["Ga", 0.8333, 1.0, 0.4215], ["Ga", 0.6667, 0.1667, 0.4215], ["Ga", 0.8333, 0.5, 0.4215], ["Ga", 0.0, 0.8333, 0.4215], ["Ga", 1.0, 0.3333, 0.4215], ["N", 0.0, 0.5, 0.4082], ["N", 0.1667, 0.8333, 0.4082], ["N", 0.0, 0.0, 0.4082], ["N", 0.1667, 0.3333, 0.4082], ["N", 0.3333, 0.6667, 0.4082], ["N", 0.3333, 0.1667, 0.4082], ["N", 0.5, 0.5, 0.4082], ["N", 0.6667, 0.8333, 0.4082], ["N", 0.5, 0.0, 0.4082], ["N", 0.6667, 0.3333, 0.4082], ["N", 0.8333, 0.6667, 0.4082], ["N", 0.8333, 0.1667, 0.4082], ["Ga", 0.0, 0.5, 0.3675], ["Ga", 0.1667, 0.8333, 0.3675], ["Ga", 0.0, 0.0, 0.3675], ["Ga", 0.1667, 0.3333, 0.3675], ["Ga", 0.3333, 0.6667, 0.3675], ["Ga", 0.3333, 0.1667, 0.3675], ["Ga", 0.5, 0.5, 0.3675], ["Ga", 0.6667, 0.8333, 0.3675], ["Ga", 0.5, 0.0, 0.3675], ["Ga", 0.6667, 0.3333, 0.3675], ["Ga", 0.8333, 0.6667, 0.3675], ["Ga", 0.8333, 0.1667, 0.3675], ["N", 0.1667, 0.6667, 0.3542], ["N", 0.3333, 1.0, 0.3542], ["N", 0.1667, 0.1667, 0.3542], ["N", 0.3333, 0.5, 0.3542], ["N", 0.5, 0.8333, 0.3542], ["N", 0.5, 0.3333, 0.3542], ["N", 0.6667, 0.6667, 0.3542], ["N", 0.8333, 1.0, 0.3542], ["N", 0.6667, 0.1667, 0.3542], ["N", 0.8333, 0.5, 0.3542], ["N", 0.0, 0.8333, 0.3542], ["N", 1.0, 0.3333, 0.3542], ["H", 0.3333, 1.0, 0.333], ["H", 0.1667, 0.1667, 0.333], ["H", 0.3333, 0.5, 0.333], ["H", 0.5, 0.8333, 0.333], ["H", 0.6667, 0.6667, 0.333], ["H", 0.6667, 0.1667, 0.333], ["H", 0.8333, 0.5, 0.333], ["H", 0.0, 0.8333, 0.333], ["H", 1.0, 0.3333, 0.333], ["Ga", 0.9955, 0.4953, 0.0009], ["Ga", 0.1644, 0.8275, 0.9974], ["Ga", 0.9998, 0.9986, 0.9998], ["Ga", 0.1631, 0.3298, 0.0015], ["Ga", 0.3321, 0.6616, 0.999], ["Ga", 0.3284, 0.165, 0.9992], ["Ga", 0.4948, 0.4966, 0.0001], ["Ga", 0.6692, 0.8331, 0.9978], ["Ga", 0.5003, 0.9986, 0.0069], ["Ga", 0.6591, 0.3317, 0.999], ["Ga", 0.8346, 0.6657, 0.0002], ["Ga", 0.832, 0.1687, 0.0006], ["N", 0.1655, 0.6655, 0.0127], ["N", 0.3299, 0.9955, 0.0121], ["N", 0.1641, 0.1627, 0.0141], ["N", 0.3312, 0.4978, 0.0142], ["N", 0.5011, 0.8308, 0.0126], ["N", 0.4936, 0.3297, 0.0136], ["N", 0.6657, 0.6652, 0.0126], ["N", 0.8323, 0.9989, 0.0131], ["N", 0.6639, 0.168, 0.0139], ["N", 0.829, 0.4968, 0.0135], ["N", 0.0027, 0.8323, 0.0127], ["N", 0.9981, 0.3326, 0.0147], ["Ga", 0.1665, 0.6667, 0.0533], ["Ga", 0.3306, 0.9994, 0.054], ["Ga", 0.1661, 0.1662, 0.054], ["Ga", 0.3332, 0.4995, 0.0541], ["Ga", 0.5005, 0.8308, 0.0541], ["Ga", 0.4992, 0.3332, 0.0537], ["Ga", 0.6666, 0.6664, 0.0533], ["Ga", 0.8334, 0.9996, 0.0535], ["Ga", 0.6684, 0.1692, 0.0546], ["Ga", 0.8327, 0.4997, 0.0538], ["Ga", 0.0005, 0.8333, 0.0534], ["Ga", 0.0002, 0.3336, 0.0544], ["N", 0.0, 0.5, 0.0673], ["N", 0.1667, 0.8333, 0.0673], ["N", 0.0, 0.0, 0.0673], ["N", 0.1667, 0.3333, 0.0673], ["N", 0.3333, 0.6667, 0.0673], ["N", 0.3333, 0.1667, 0.0673], ["N", 0.5, 0.5, 0.0673], ["N", 0.6667, 0.8333, 0.0673], ["N", 0.5, 0.0, 0.0673], ["N", 0.6667, 0.3333, 0.0673], ["N", 0.8333, 0.6667, 0.0673], ["N", 0.8333, 0.1667, 0.0673], ["Ga", 0.0, 0.5, 0.108], ["Ga", 0.1667, 0.8333, 0.108], ["Ga", 0.0, 0.0, 0.108], ["Ga", 0.1667, 0.3333, 0.108], ["Ga", 0.3333, 0.6667, 0.108], ["Ga", 0.3333, 0.1667, 0.108], ["Ga", 0.5, 0.5, 0.108], ["Ga", 0.6667, 0.8333, 0.108], ["Ga", 0.5, 0.0, 0.108], ["Ga", 0.6667, 0.3333, 0.108], ["Ga", 0.8333, 0.6667, 0.108], ["Ga", 0.8333, 0.1667, 0.108], ["N", 0.1667, 0.6667, 0.1214], ["N", 0.3333, 1.0, 0.1214], ["N", 0.1667, 0.1667, 0.1214], ["N", 0.3333, 0.5, 0.1214], ["N", 0.5, 0.8333, 0.1214], ["N", 0.5, 0.3333, 0.1214], ["N", 0.6667, 0.6667, 0.1214], ["N", 0.8333, 1.0, 0.1214], ["N", 0.6667, 0.1667, 0.1214], ["N", 0.8333, 0.5, 0.1214], ["N", 0.0, 0.8333, 0.1214], ["N", 1.0, 0.3333, 0.1214], ["Ga", 0.1667, 0.6667, 0.1621], ["Ga", 0.3333, 1.0, 0.1621], ["Ga", 0.1667, 0.1667, 0.1621], ["Ga", 0.3333, 0.5, 0.1621], ["Ga", 0.5, 0.8333, 0.1621], ["Ga", 0.5, 0.3333, 0.1621], ["Ga", 0.6667, 0.6667, 0.1621], ["Ga", 0.8333, 1.0, 0.1621], ["Ga", 0.6667, 0.1667, 0.1621], ["Ga", 0.8333, 0.5, 0.1621], ["Ga", 0.0, 0.8333, 0.1621], ["Ga", 1.0, 0.3333, 0.1621], ["N", 0.0, 0.5, 0.1754], ["N", 0.1667, 0.8333, 0.1754], ["N", 0.0, 0.0, 0.1754], ["N", 0.1667, 0.3333, 0.1754], ["N", 0.3333, 0.6667, 0.1754], ["N", 0.3333, 0.1667, 0.1754], ["N", 0.5, 0.5, 0.1754], ["N", 0.6667, 0.8333, 0.1754], ["N", 0.5, 0.0, 0.1754], ["N", 0.6667, 0.3333, 0.1754], ["N", 0.8333, 0.6667, 0.1754], ["N", 0.8333, 0.1667, 0.1754], ["Ga", 0.0, 0.5, 0.2161], ["Ga", 0.1667, 0.8333, 0.2161], ["Ga", 0.0, 0.0, 0.2161], ["Ga", 0.1667, 0.3333, 0.2161], ["Ga", 0.3333, 0.6667, 0.2161], ["Ga", 0.3333, 0.1667, 0.2161], ["Ga", 0.5, 0.5, 0.2161], ["Ga", 0.6667, 0.8333, 0.2161], ["Ga", 0.5, 0.0, 0.2161], ["Ga", 0.6667, 0.3333, 0.2161], ["Ga", 0.8333, 0.6667, 0.2161], ["Ga", 0.8333, 0.1667, 0.2161], ["N", 0.1667, 0.6667, 0.2294], ["N", 0.3333, 1.0, 0.2294], ["N", 0.1667, 0.1667, 0.2294], ["N", 0.3333, 0.5, 0.2294], ["N", 0.5, 0.8333, 0.2294], ["N", 0.5, 0.3333, 0.2294], ["N", 0.6667, 0.6667, 0.2294], ["N", 0.8333, 1.0, 0.2294], ["N", 0.6667, 0.1667, 0.2294], ["N", 0.8333, 0.5, 0.2294], ["N", 0.0, 0.8333, 0.2294], ["N", 1.0, 0.3333, 0.2294], ["H", 0.3333, 1.0, 0.2506], ["H", 0.1667, 0.1667, 0.2506], ["H", 0.3333, 0.5, 0.2506], ["H", 0.5, 0.8333, 0.2506], ["H", 0.6667, 0.6667, 0.2506], ["H", 0.6667, 0.1667, 0.2506], ["H", 0.8333, 0.5, 0.2506], ["H", 0.0, 0.8333, 0.2506], ["H", 1.0, 0.3333, 0.2506], ["O", 0.4663, 0.1471, 0.8638], ["O", 0.0053, 0.9506, 0.8426], ["Mg", 0.0946, 0.5373, 0.7265], ["O", 0.0015, 0.6855, 0.6653], ["O", 0.3041, 0.6619, 0.7277], ["O", 0.4912, 0.6558, 0.6652], ["Mg", 0.5249, 0.0018, 0.6946], ["Mg", 0.9458, 0.746, 0.6989], ["Mg", 0.013, 0.6767, 0.8276], ["O", 0.4887, 0.4992, 0.9616], ["O", 0.2452, 0.5695, 0.8651], ["O", 0.4403, 0.9732, 0.7696], ["O", 0.3609, 0.8667, 0.6718], ["Mg", 0.3101, 0.7728, 0.8625], ["Mg", 0.2878, 0.2757, 0.7376], ["O", 0.1438, 0.4868, 0.9185], ["Mg", 0.6695, 0.6725, 0.6437], ["Mg", 0.3091, 0.478, 0.9434], ["O", 0.6899, 0.8343, 0.9597], ["Mg", 0.3734, 0.5867, 0.7606], ["O", 0.6035, 0.9024, 0.7123], ["O", 0.0688, 0.7052, 0.7236], ["Mg", 0.8351, 0.5108, 0.646], ["O", 0.8329, 0.1099, 0.6787], ["O", 0.1658, 0.8212, 0.957], ["Mg", 0.4649, 0.7081, 0.7033], ["O", 0.7787, 0.5587, 0.7565], ["O", 0.2772, 0.26, 0.807], ["Mg", 0.0136, 0.3492, 0.6382], ["O", 0.7742, 0.8953, 0.8195], ["Mg", 0.5282, 0.5154, 0.6894], ["O", 0.9639, 0.4167, 0.7556], ["O", 0.4933, 0.5013, 0.6204], ["P", 0.501, 0.0851, 0.8898], ["Mg", 0.8477, 0.1758, 0.8926], ["O", 0.3978, 0.7823, 0.8239], ["Mg", 0.1496, 0.6785, 0.642], ["O", 0.6689, 0.8436, 0.6238], ["Mg", 0.306, 0.8194, 0.7935], ["O", 0.7537, 0.5548, 0.8672], ["Mg", 0.1441, 0.1648, 0.9397], ["O", 0.6407, 0.1633, 0.6727], ["Mg", 0.2936, 0.0012, 0.937], ["O", 0.1676, 0.8476, 0.6222], ["Mg", 0.8412, 0.0188, 0.948], ["O", 0.1571, 0.002, 0.91], ["Mg", 0.2609, 0.8092, 0.7111], ["O", 0.1954, 0.4686, 0.6669], ["O", 0.9623, 0.152, 0.9191], ["Mg", 0.8145, 0.0851, 0.8018], ["Mg", 0.9781, 0.8182, 0.6404], ["O", 0.4006, 0.0182, 0.7213], ["O", 0.8814, 0.3554, 0.6669], ["O", 0.3112, 0.3271, 0.9183], ["O", 0.0077, 0.003, 0.6234], ["O", 0.6465, 0.487, 0.665], ["Mg", 0.9703, 0.7258, 0.7577], ["O", 0.5583, 0.7422, 0.7725], ["Mg", 0.3115, 0.5722, 0.8283], ["Mg", 0.9213, 0.3086, 0.8349], ["Mg", 0.9405, 0.2375, 0.7404], ["O", 0.6802, 0.3371, 0.6205], ["Mg", 0.4432, 0.3101, 0.7852], ["O", 0.673, 0.5345, 0.9169], ["O", 0.9605, 0.4878, 0.824], ["O", 0.8432, 0.6689, 0.9615], ["Mg", 0.0, 0.326, 0.9444], ["O", 0.1542, 0.32, 0.964], ["Mg", 0.5661, 0.7628, 0.8134], ["Mg", 0.5301, 0.3587, 0.6359], ["Mg", 0.7583, 0.8467, 0.7053], ["O", 0.9851, 0.489, 0.9626], ["Mg", 0.6098, 0.2288, 0.8343], ["Mg", 0.3433, 0.9859, 0.6391], ["Mg", 0.9971, 0.8361, 0.9413], ["P", 0.1783, 0.3545, 0.6876], ["O", 0.7941, 0.2533, 0.7153], ["O", 0.3482, 0.1707, 0.6261], ["Mg", 0.8438, 0.9948, 0.645], ["O", 0.318, 0.1546, 0.9613], ["O", 0.1009, 0.2046, 0.7517], ["Mg", 0.1559, 0.3089, 0.7871], ["P", 0.9019, 0.8728, 0.8181], ["Mg", 0.9621, 0.0056, 0.7559], ["Mg", 0.0587, 0.8725, 0.8788], ["Mg", 0.1724, 0.1761, 0.6356], ["Mg", 0.1851, 0.3838, 0.887], ["Mg", 0.0563, 0.5288, 0.8809], ["O", 0.3387, 0.1372, 0.7581], ["O", 0.5871, 0.2183, 0.7523], ["O", 0.4318, 0.4385, 0.7579], ["O", 0.0843, 0.3588, 0.7104], ["Mg", 0.1224, 0.159, 0.8334], ["O", 0.8907, 0.5267, 0.9064], ["Mg", 0.3058, 0.1878, 0.8923], ["O", 1.0, 0.9934, 0.9613], ["O", 0.0043, 0.5088, 0.6218], ["O", 0.5092, 0.998, 0.6219], ["O", 0.6556, 0.1322, 0.8913], ["Mg", 0.6165, 0.9185, 0.7527], ["O", 0.8217, 0.6617, 0.621], ["O", 0.3191, 0.6753, 0.6216], ["Mg", 0.4774, 0.3285, 0.9425], ["O", 0.9833, 0.3274, 0.8724], ["P", 0.7992, 0.5907, 0.897], ["Mg", 0.0526, 0.5217, 0.7889], ["O", 0.2294, 0.5151, 0.7899], ["O", 0.8399, 0.8321, 0.6692], ["O", 0.8506, 0.168, 0.6219], ["O", 0.645, 0.3434, 0.9618], ["P", 0.7942, 0.2229, 0.6844], ["O", 0.8527, 0.7161, 0.8208], ["O", 0.1213, 0.2146, 0.6725], ["O", 0.4076, 0.9257, 0.8905], ["O", 0.8296, 0.1736, 0.9634], ["Mg", 0.6311, 0.6057, 0.7531], ["O", 0.4999, 0.5746, 0.8298], ["Mg", 0.1611, 0.6334, 0.9451], ["Mg", 0.4875, 0.8153, 0.6415], ["O", 0.3251, 0.6488, 0.9618], ["O", 0.004, 0.2142, 0.8136], ["Mg", 0.7743, 0.385, 0.748], ["O", 0.2469, 0.2682, 0.8633], ["O", 0.8911, 0.7524, 0.9023], ["O", 0.7305, 0.1654, 0.824], ["O", 0.1146, 0.7439, 0.8631], ["O", 0.8102, 0.0556, 0.7612], ["P", 0.4432, 0.0886, 0.7505], ["Mg", 0.3416, 0.5227, 0.6374], ["Mg", 0.8189, 0.4856, 0.947], ["O", 0.322, 0.3842, 0.7004], ["O", 0.604, 0.657, 0.7166], ["O", 0.9124, 0.8513, 0.73], ["Mg", 0.6803, 0.1707, 0.6322], ["O", 0.1764, 0.3417, 0.6201], ["O", 0.5628, 0.3605, 0.8189], ["Mg", 0.6719, 0.5549, 0.8316], ["Mg", 0.4003, 0.3665, 0.8371], ["Mg", 0.6645, 0.6546, 0.948], ["O", 0.9783, 0.9243, 0.7906], ["O", 0.1055, 0.7257, 0.7888], ["O", 0.4541, 0.1468, 0.9143]]}, "definitions": "The barrier for holes is the channel's valence edge less the insulator's, and that for electrons is the insulator's conduction edge less the channel's. By our own rule, the glass's valence edge passes over one filled level for every 20 anions, which in oxides usually puts it 0.2 to 0.7 eV under the highest, and with nitrogen can put it further. Its conduction edge passes over up to as many empty levels that are spread over fewer than ten atoms.", "run_times": ["r²SCAN and HSE06 on the channel's crystal (4 atoms): 11 s on 16 vCPUs (Intel Xeon).", "melt, quench and vibrations of the glass with PET-MAD, 6 runs (129 atoms): 1,423 to 2,950 s each on 4 vCPUs (AMD EPYC, Intel Xeon).", "r²SCAN relaxation of the glass in the DFT code, 6 runs (129 atoms): 160 to 413 s each on 16 vCPUs (Intel Xeon).", "levels of the glass in the DFT code, once with HSE06 and twice with dielectric-dependent PBE0, 6 runs (129 atoms): 601 to 779 s each on 16 vCPUs (Intel Xeon).", "melt and quench of the insulator on the channel with PET-MAD, 10 runs (310 atoms): 1,066 to 3,032 s each on 16 vCPUs (AMD EPYC, Intel Xeon).", "r²SCAN relaxation of the stack in the DFT code, 10 runs (400 atoms): 438 to 1,544 s each on 16 vCPUs (Intel Xeon)."]}